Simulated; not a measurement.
{"formula": "CaTiSiO5", "space_group": "C2/c", "property": "a first look at the mean thermal expansion and, from orthorhombic up, each axis's", "method": {"name": "quasi-harmonic phonons in a learned potential, starting from the crystal as relaxed in r²SCAN", "program": "the learned potential PET-OMat", "settings": {"potential": "PET-OMat"}, "run_in": "PET-OMat", "in_general": "The potential, not DFT, relaxes the crystal, whose phonons are calculated with it pulled and pushed. Grüneisen's relation gives the expansion, at the volume of 0 K. A potential's phonons can change erratically with strain. Which axis expands most is often wrong. The potential gives the forces and stresses. Our own scripts relax the crystal and take its compliance and force constants by finite differences, phonopy interpolates those, and the scripts sum over the modes."}, "values": {"mean_linear_thermal_expansion_at_300_K_by_a_learned_potential_in_10⁻⁶/K": null, "mean_linear_thermal_expansion_from_300_to_1000_K_by_a_learned_potential_in_10⁻⁶/K": null, "mean_Grüneisen_parameter_at_300_K_by_a_learned_potential": null, "thermal_pressure_coefficient_at_300_K_by_a_learned_potential_in_MPa/K": null, "Reuss_bulk_modulus_at_300_K_by_a_learned_potential_in_GPa": null, "heat_capacity_at_constant_pressure_at_300_K_by_a_learned_potential_in_J/(K·mol_of_atoms)": null, "thermal_expansion_along_a_at_300_K_by_a_learned_potential_in_10⁻⁶/K": null, "thermal_expansion_along_b_at_300_K_by_a_learned_potential_in_10⁻⁶/K": null, "thermal_expansion_along_c_at_300_K_by_a_learned_potential_in_10⁻⁶/K": null}, "structure": {"cell": {"a": 6.574, "b": 8.697, "c": 7.038, "beta": 113.81}, "sites": [["Ca", "4e", 0, 0.3296, 0.25], ["Ti", "4a", 0, 0, 0], ["Si", "4e", 0, 0.681, 0.25], ["O", "4e", 0, 0.0702, 0.25], ["O", "8f", 0.1013, 0.2125, 0.6169], ["O", "8f", 0.1853, 0.4352, 0.9102]], "relaxed_in": "r²SCAN", "starting_structure": "a calculated one from the Materials Project"}, "notes_on_the_results": {"notes": ["Thermal expansion, quasi-harmonic to first order, in the learned potential PET-OMat, which learned PBE. The potential itself relaxed the crystal, to 11.89 Å³ per atom, and every value here is for that structure, which DFT didn't relax. The expansion isn't settled, since some modes change so steeply with strain that the approximation fails by 300 K, as it does near a soft mode or in a very anharmonic crystal. Taken at face value it gives a mean linear coefficient of 84.0 × 10⁻⁶/K. The numbers that follow may be far off, and aren't counted as results. The phonons are on a dense mesh, with the crystal pulled and pushed a little. This tool gives the axes only where the symmetry is clearly orthorhombic or higher. It leaves out electrons, spins, defects, melting and other changes of phase, and any anharmonicity beyond the modes' shift with strain.", "At 300 K the mean linear coefficient is 84.0 × 10⁻⁶/K. The mean coefficient is 79.4 at 100 K and 82.4 at 200 K. By 400 K its mean length has changed by over 1.7%, beyond which this first-order theory isn't trusted. At face value, and if the crystal stays solid, it gives an average of 85.5 from 300 to 1000 K, which isn't counted as a result. The modes and the stiffness are kept as at 0 K, so a real crystal's coefficient usually rises further when hot.", "At 300 K the coefficient is the mean Grüneisen parameter, 11.41, times the heat capacity, 2.49 J/(K cm³), over three times the bulk modulus, 113.0 GPa by Reuss's bound, all at the volume that zero-point motion gives at 0 K. The first two multiply to the thermal pressure coefficient, by which the pressure rises at fixed volume: 28.46 MPa/K.", "The lowest third of the modes, at 168 cm⁻¹ on average and with 44% of their kinetic energy on O, have a Grüneisen parameter of 25.06, and add 80.2 × 10⁻⁶/K to the mean coefficient. For the middle third (348 cm⁻¹, 72% on O) those are 0.96 and 2.6, and for the highest (709 cm⁻¹, 71% on O) 0.78 and 1.1.", "Zero-point motion changes the static crystal's volume by +0.84%, and warming to 300 K by a further +7.49%. That takes the bulk modulus from the static crystal's 116.6 GPa to 82.2. The heat capacity at 300 K is 18.0 J/(K·mol of atoms) at constant volume, and 33.5 at constant pressure."]}, "run_times": {"this_calculation": ["The learned potential PET-OMat, relaxation (16 atoms): 15 s on 4 vCPUs (AMD EPYC).", "The learned potential PET-OMat, relaxation, and quasi-harmonic phonons in supercells (16-atom unit cell): 2.3 min on 4 vCPUs (AMD EPYC).", "Together these used 10 vCPU-minutes."]}}